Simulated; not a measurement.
{"material": "Pb(111) on C(0001) (graphite structure)", "family": "metal films on covalent crystals", "design": {"metal": "Pb(111)", "substrate": "graphite(0001)"}, "interface": "Pb(111) on C(0001) (graphite structure)", "metal_structure": "fcc", "model": "A clean film on a clean face, at 0 K. It is strained to a common cell with at least six of its atoms to a layer, and never to a smaller one or a multiple of that, even where the two lattices match, so it usually meets the face at many different sites. The work of adhesion is the work to part them, or twice the metal's surface energy if that is less. The contact angle follows from it by the Young–Dupré equation.", "method": "r²SCAN+rVV10 with PAW at 450 eV, in the DFT code. The learned potential PET-MAD searched for the face's reconstruction and the film's placing, and DFT relaxed the lowest that it found, with the ceramic's lower half held and the film's outer layers rigid. There is no dipole correction. The ceramic's surface energy is for a slab 50 Å thick, with four times the layers of the one under the film and all its atoms free, by r²SCAN+rVV10, with its own PAW datasets and a smooth cutoff centred on 450 eV, with a dipole correction and 0.05 eV of smearing. A slab half as thick gives the same within 1%. Each material's crystal, the ceramic's surface energy, the metal's and an insulator's band edges were calculated once beforehand, and aren't among this design's timed runs. The crystals and edges are from the DFT code, and a surface energy whose method isn't given above is from the DFT code.", "check_against_measurements": {"summary": "This method failed its check. The work of adhesion was compared with published wetting, mostly read at second hand. Nearly all is of liquid drops, whose works were divided by 0.78, the median ratio of the liquids' measured tensions to the calculated surface energies. On 27 pairs, changes were 0.65 J/m² off, where 0.45 was allowed and predicting none gives 0.61, and the values were 0.7 J/m² too high on average, perhaps because the measured faces were oxidised. Changes of metal on one crystal were 0.44 off, against 0.70, and changes of crystal 0.92, against 0.36. The angle was not scored, and the height and the barrier are unchecked. Only six of the listed crystals were compared, and no film of Sb, Bi or a compound.", "properties": {}}, "known_limit": "The work to part is the strained film's, while the metal's surface energy is the unstrained one. The contact angle, the cap on the work of adhesion and any interface energy therefore mix the two, and may be biased where the strain changes the film's area by over 5%, as it does in this cell. The size of that bias wasn't calculated.", "caution": "Some of these results are doubtful; see the notes after them.", "work_of_adhesion_J_per_m2": 0.41, "work_to_part_J_per_m2": 0.41, "work_to_part_before_sides_relax_J_per_m2": 0.43, "work_to_part_by_PET_MAD_J_per_m2": -0.03, "given_back_as_sides_relax_J_per_m2": {"film": 0.0, "ceramic": 0.02}, "contact_angle_degrees": 96, "metal_surface_energy_J_per_m2": 0.47, "ceramic_surface_energy_mean_of_both_faces_J_per_m2": 0.22, "first_layer_above_highest_ceramic_atom_angstrom": 3.58, "first_layer_to_nearest_ceramic_atom": {"Pb–C": {"least_angstrom": 3.59, "mean_angstrom": 3.65, "film_atoms": 7, "film_atoms_near_the_least": 7, "near_means_within_angstrom": 0.35}}, "in_the_top_angstrom_of_a_cell_of_the_bare_face": "2 C", "area_angstrom2": 67.9, "film_principal_strains": [-0.0449, -0.0449], "angle_as_laid_between_film_shortest_in_plane_bond_and_face_shortest_repeat_degrees": 5.2, "k_mesh": [3, 3, 1], "structure_relaxed_by_PET_MAD": {"cell_angstrom": [[-8.593, 2.126, 0.0], [2.455, -8.505, 0.0], [0.0, 0.0, 34.576]], "elements": ["C", "C", "C", "C", "C", "C", "C", "C", "C", "C", "C", "C", "C", "C", "C", "C", "C", "C", "C", "C", "C", "C", "C", "C", "C", "C", "C", "C", "C", "C", "C", "C", "C", "C", "C", "C", "C", "C", "C", "C", "C", "C", "C", "C", "C", "C", "C", "C", "C", "C", "C", "C", "C", "C", "C", "C", "C", "C", "C", "C", "C", "C", "C", "C", "C", "C", "C", "C", "C", "C", "C", "C", "C", "C", "C", "C", "C", "C", "C", "C", "C", "C", "C", "C", "C", "C", "C", "C", "C", "C", "C", "C", "C", "C", "C", "C", "C", "C", "C", "C", "C", "C", "C", "C", "Pb", "Pb", "Pb", "Pb", "Pb", "Pb", "Pb", "Pb", "Pb", "Pb", "Pb", "Pb", "Pb", "Pb", "Pb", "Pb", "Pb", "Pb", "Pb", "Pb", "Pb", "Pb", "Pb", "Pb", "Pb", "Pb", "Pb", "Pb"], "positions_angstrom": [[-3.719, -6.396, 5.5], [-4.947, -4.269, 5.5], [-6.174, -2.143, 5.5], [-7.402, -0.017, 5.5], [-1.264, -6.396, 5.5], [-2.492, -4.269, 5.5], [-3.719, -2.143, 5.5], [-4.947, -0.017, 5.5], [1.191, -6.396, 5.5], [-0.037, -4.269, 5.5], [-1.264, -2.143, 5.5], [-2.492, -0.017, 5.5], [-0.037, -0.017, 5.5], [-2.492, -5.687, 5.5], [-3.719, -3.561, 5.5], [-4.947, -1.434, 5.5], [-6.174, 0.692, 5.5], [-0.037, -5.687, 5.5], [-1.264, -3.561, 5.5], [-2.492, -1.434, 5.5], [-3.719, 0.692, 5.5], [-6.174, -3.561, 5.5], [-7.402, -1.434, 5.5], [-0.037, -1.434, 5.5], [1.191, -7.813, 5.5], [-4.947, -5.687, 5.5], [-3.683, -6.378, 9.065], [-4.91, -4.252, 9.065], [-6.138, -2.126, 9.065], [-7.365, 0.0, 9.065], [-1.228, -6.378, 9.065], [-2.455, -4.252, 9.065], [-3.683, -2.126, 9.065], [-4.91, 0.0, 9.065], [1.228, -6.378, 9.065], [0.0, -4.252, 9.065], [-1.228, -2.126, 9.065], [-2.455, 0.0, 9.065], [0.0, 0.0, 9.065], [-3.683, -4.961, 9.065], [-4.91, -2.835, 9.065], [-6.138, -0.709, 9.065], [-7.365, 1.418, 9.065], [-1.228, -4.961, 9.065], [-2.455, -2.835, 9.065], [-3.683, -0.709, 9.065], [-2.455, -7.087, 9.065], [1.228, -4.961, 9.065], [0.0, -2.835, 9.065], [-1.228, -0.709, 9.065], [-0.0, -7.087, 9.065], [-6.138, -4.961, 9.065], [-3.667, -6.399, 12.881], [-4.894, -4.273, 12.881], [-6.122, -2.146, 12.879], [-7.349, -0.02, 12.878], [-1.212, -6.399, 12.883], [-2.439, -4.273, 12.882], [-3.667, -2.146, 12.881], [-4.894, -0.02, 12.88], [1.243, -6.399, 12.881], [0.016, -4.273, 12.88], [-1.212, -2.146, 12.88], [-2.439, -0.02, 12.881], [0.016, -0.02, 12.88], [-2.439, -5.69, 12.883], [-3.667, -3.564, 12.882], [-4.894, -1.438, 12.88], [-6.122, 0.688, 12.88], [0.016, -5.69, 12.882], [-1.212, -3.564, 12.881], [-2.439, -1.438, 12.88], [-3.667, 0.688, 12.881], [-6.122, -3.564, 12.88], [-7.35, -1.438, 12.878], [0.016, -1.438, 12.879], [1.243, -7.816, 12.88], [-4.894, -5.69, 12.881], [-3.636, -6.393, 16.413], [-4.864, -4.266, 16.403], [-6.091, -2.14, 16.404], [-7.319, -0.014, 16.403], [-1.181, -6.392, 16.428], [-2.409, -4.266, 16.416], [-3.636, -2.14, 16.402], [-4.863, -0.014, 16.411], [1.275, -6.392, 16.41], [0.046, -4.265, 16.415], [-1.181, -2.139, 16.402], [-2.407, -0.013, 16.407], [-6.09, -6.392, 16.4], [-3.636, -4.975, 16.41], [-4.864, -2.849, 16.399], [-6.09, -0.722, 16.402], [-7.318, 1.404, 16.406], [-1.181, -4.974, 16.425], [-2.409, -2.849, 16.405], [-3.635, -0.723, 16.405], [-2.408, -7.101, 16.421], [1.275, -4.974, 16.408], [0.047, -2.848, 16.407], [-1.18, -0.722, 16.403], [0.047, -7.1, 16.419], [-6.091, -4.974, 16.401], [-8.037, -3.165, 20.095], [-4.698, -2.857, 20.143], [-9.961, -0.423, 20.115], [-6.1, -5.893, 20.129], [-11.359, -3.462, 20.067], [-4.176, -8.63, 20.092], [-9.442, -6.192, 20.075], [-9.82, -2.366, 22.979], [-6.487, -2.061, 23.01], [-11.745, 0.372, 23.009], [-7.89, -5.097, 22.99], [-4.554, -4.796, 23.017], [-5.957, -7.833, 23.007], [-11.219, -5.403, 22.958], [-11.42, -1.494, 26.216], [-8.088, -1.19, 26.216], [-4.756, -0.886, 26.216], [-9.491, -4.227, 26.216], [-6.159, -3.924, 26.216], [-7.562, -6.961, 26.216], [-4.23, -6.657, 26.216], [-7.913, -3.114, 29.076], [-4.581, -2.81, 29.076], [-9.842, -0.38, 29.076], [-5.984, -5.847, 29.076], [-11.245, -3.417, 29.076], [-4.055, -8.581, 29.076], [-9.316, -6.151, 29.076]]}, "structure_relaxed_by_DFT": {"cell_angstrom": [[-8.593, 2.126, 0.0], [2.455, -8.505, 0.0], [0.0, 0.0, 34.576]], "elements": ["C", "C", "C", "C", "C", "C", "C", "C", "C", "C", "C", "C", "C", "C", "C", "C", "C", "C", "C", "C", "C", "C", "C", "C", "C", "C", "C", "C", "C", "C", "C", "C", "C", "C", "C", "C", "C", "C", "C", "C", "C", "C", "C", "C", "C", "C", "C", "C", "C", "C", "C", "C", "C", "C", "C", "C", "C", "C", "C", "C", "C", "C", "C", "C", "C", "C", "C", "C", "C", "C", "C", "C", "C", "C", "C", "C", "C", "C", "C", "C", "C", "C", "C", "C", "C", "C", "C", "C", "C", "C", "C", "C", "C", "C", "C", "C", "C", "C", "C", "C", "C", "C", "C", "C", "Pb", "Pb", "Pb", "Pb", "Pb", "Pb", "Pb", "Pb", "Pb", "Pb", "Pb", "Pb", "Pb", "Pb", "Pb", "Pb", "Pb", "Pb", "Pb", "Pb", "Pb", "Pb", "Pb", "Pb", "Pb", "Pb", "Pb", "Pb"], "positions_angstrom": [[-3.719, -6.396, 5.5], [-4.947, -4.269, 5.5], [-6.174, -2.143, 5.5], [-7.402, -0.017, 5.5], [-1.264, -6.396, 5.5], [-2.492, -4.269, 5.5], [-3.719, -2.143, 5.5], [-4.947, -0.017, 5.5], [1.191, -6.396, 5.5], [-0.037, -4.269, 5.5], [-1.264, -2.143, 5.5], [-2.492, -0.017, 5.5], [-0.037, -0.017, 5.5], [-2.492, -5.687, 5.5], [-3.719, -3.561, 5.5], [-4.947, -1.434, 5.5], [-6.174, 0.692, 5.5], [-0.037, -5.687, 5.5], [-1.264, -3.561, 5.5], [-2.492, -1.434, 5.5], [-3.719, 0.692, 5.5], [-6.174, -3.561, 5.5], [-7.402, -1.434, 5.5], [-0.037, -1.434, 5.5], [1.191, -7.813, 5.5], [-4.947, -5.687, 5.5], [-3.683, -6.378, 9.065], [-4.91, -4.252, 9.065], [-6.138, -2.126, 9.065], [-7.365, 0.0, 9.065], [-1.228, -6.378, 9.065], [-2.455, -4.252, 9.065], [-3.683, -2.126, 9.065], [-4.91, 0.0, 9.065], [1.228, -6.378, 9.065], [0.0, -4.252, 9.065], [-1.228, -2.126, 9.065], [-2.455, 0.0, 9.065], [0.0, 0.0, 9.065], [-3.683, -4.961, 9.065], [-4.91, -2.835, 9.065], [-6.138, -0.709, 9.065], [-7.365, 1.418, 9.065], [-1.228, -4.961, 9.065], [-2.455, -2.835, 9.065], [-3.683, -0.709, 9.065], [-2.455, -7.087, 9.065], [1.228, -4.961, 9.065], [0.0, -2.835, 9.065], [-1.228, -0.709, 9.065], [0.0, -7.087, 9.065], [-6.138, -4.961, 9.065], [-3.661, -6.396, 12.601], [-4.889, -4.269, 12.601], [-6.116, -2.143, 12.601], [-7.344, -0.017, 12.601], [-1.206, -6.396, 12.6], [-2.434, -4.269, 12.601], [-3.661, -2.143, 12.601], [-4.889, -0.017, 12.601], [1.249, -6.396, 12.601], [0.022, -4.269, 12.601], [-1.206, -2.143, 12.601], [-2.434, -0.017, 12.601], [0.022, -0.017, 12.601], [-2.434, -5.687, 12.6], [-3.661, -3.561, 12.601], [-4.889, -1.434, 12.601], [-6.116, 0.692, 12.601], [0.022, -5.687, 12.6], [-1.206, -3.561, 12.601], [-2.434, -1.434, 12.601], [-3.661, 0.692, 12.6], [-6.116, -3.561, 12.601], [-7.344, -1.434, 12.601], [0.022, -1.434, 12.601], [1.249, -7.813, 12.601], [-4.889, -5.687, 12.601], [-3.642, -6.394, 16.046], [-4.87, -4.268, 16.049], [-6.098, -2.141, 16.051], [-7.326, -0.015, 16.049], [-1.187, -6.393, 16.045], [-2.415, -4.267, 16.046], [-3.642, -2.141, 16.049], [-4.87, -0.015, 16.047], [1.268, -6.394, 16.048], [0.04, -4.267, 16.047], [-1.187, -2.141, 16.047], [-2.414, -0.015, 16.046], [-6.097, -6.394, 16.047], [-3.643, -4.976, 16.048], [-4.87, -2.85, 16.054], [-6.097, -0.724, 16.051], [-7.325, 1.402, 16.046], [-1.187, -4.976, 16.046], [-2.415, -2.85, 16.048], [-3.642, -0.724, 16.048], [-2.415, -7.102, 16.046], [1.268, -4.976, 16.051], [0.04, -2.85, 16.047], [-1.187, -0.724, 16.044], [0.04, -7.102, 16.046], [-6.097, -4.976, 16.049], [-7.951, -3.131, 19.625], [-4.629, -2.825, 19.632], [-9.884, -0.392, 19.634], [-6.03, -5.864, 19.629], [-11.294, -3.426, 19.636], [-4.106, -8.602, 19.639], [-9.362, -6.177, 19.624], [-9.722, -2.329, 22.476], [-6.389, -2.029, 22.475], [-11.652, 0.407, 22.478], [-7.789, -5.062, 22.461], [-4.458, -4.758, 22.476], [-5.862, -7.798, 22.485], [-11.122, -5.368, 22.477], [-11.505, -1.525, 25.558], [-8.173, -1.221, 25.558], [-4.841, -0.917, 25.558], [-9.576, -4.258, 25.558], [-6.244, -3.955, 25.558], [-7.647, -6.992, 25.558], [-4.315, -6.688, 25.558], [-7.998, -3.145, 28.419], [-4.666, -2.841, 28.419], [-9.927, -0.411, 28.419], [-6.069, -5.878, 28.419], [-11.33, -3.448, 28.419], [-4.14, -8.612, 28.419], [-9.4, -6.182, 28.419]]}, "notes_on_the_results": {"warnings": ["The film lies on a thinner slab than the surface energy is for, and wasn't tried on a thicker one.", "PET-MAD has no long-range dispersion, and widens the gaps between this crystal's layers. The lowest is held 6% too wide. DFT may have stopped before the upper ones closed, so a rise of the whole top layer isn't the film's doing, and the work to part may be a little low.", "The film lies far from the ceramic, and its relaxation tested each atom's force but not the net pull on the film. So it may lie a little high, which would make the work to part a little low."]}, "run_times": ["search of a film's placings with PET-MAD (132 atoms): 146 s on 16 vCPUs (AMD EPYC).", "r²SCAN+rVV10 relaxation of a slab, 5 runs (28 to 132 atoms): 42 to 437 s each on 16 vCPUs (Intel Xeon)."]}